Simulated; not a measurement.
{"formula": "Cu6AgSn", "space_group": "P-6m2", "property": "Bader charges", "method": {"name": "r²SCAN, with Bader's analysis of the density", "program": "our DFT code", "known_error": "In our tests on over 100 crystals, our DFT code's and VASP's mean charges of an element differed by 0.01 e in the median, and by about 0.3 e at most, in perchlorates, where our DFT code's match a calculation with all the electrons."}, "notes": ["A Bader charge is not an oxidation state: in a salt it's usually smaller, and in an alloy it also counts how the atoms share the space.", "Our own script averages the atoms' charges, and gives any maximum of the density on a bond between two like atoms of a non-metal or metalloid to those atoms.", "Electrons between the atoms, as in an electride, count as an atom's unless the density has a maximum there.", "The values leave out spin–orbit coupling.", "The remaining notes are on the crystal's structure and ground state.", "r²SCAN puts grey tin, the reference for Sn, about 0.1 eV per atom too far below white tin, the metal (against the real difference in Mehl et al., arXiv:2010.07168). So a metal's formation energy can be about 0.1 eV too high for each Sn atom, as our fit to measured intermetallics also finds, with a wide scatter. That changes its energy above the hull only where elemental Sn is a competing phase."], "values": {"mean_charges_e": {"Cu": -0.01, "Ag": -0.17, "Sn": 0.24}, "mean_basin_volumes_Å3": {"Cu": 12.3, "Ag": 16.2, "Sn": 17.6}}, "structure": {"cell": {"a": 5.353, "c": 4.332}, "sites": [["Cu", "3j", 0.5086, 0.4914, 0], ["Cu", "3k", 0.8264, 0.1736, 0.5], ["Ag", "1a", 0, 0, 0], ["Sn", "1d", "1/3", "2/3", 0.5]], "relaxed_in": "r²SCAN", "starting_structure": "a calculated one from the Alexandria database"}, "ground_state": {"method": "r²SCAN", "program": "our DFT code", "energy_above_hull_meV_per_atom": 56, "magnetic_order": "none"}, "repeats": [{"of": "Bader's analysis", "report": ["The program critic2 divided VASP's r²SCAN density of our DFT code's structure among the atoms by Bader's method.", "Bader charges, in e, as each element's mean: Cu −0.02, Ag −0.15 and Sn +0.29."]}], "notes_on_the_results": {"notes": ["The remaining notes are on the crystal's structure and ground state.", "The crystal's relaxation began in space group Amm2 with 8 atoms in the primitive cell, and ended within 0.03 Å of the higher symmetry of space group P-6m2."]}, "run_times": {"this_property": ["Our DFT code, r²SCAN single point with Bader charges (8 atoms, 864 k-points): 72 s on 4 vCPUs (AMD EPYC)."]}}